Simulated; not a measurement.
{"material": "amorphous LaAlO₃", "defect": "Ti in place of Al", "method": "These results are calculated by density functional theory, in the hybrid HSE06 unless a key names another functional. The film is modelled by 6 periodic cells, with no surface, which were chosen from 8 for a low energy and a wide gap. First the learned potential PET-MAD-S 1.6 quenched them from the melt at about 60 K/ps, with springs to keep hot anions from pairing. r²SCAN then aged each by keeping whichever of over 100 local disturbances lowered it, and r²SCAN+rVV10 relaxed it to zero stress. Plain r²SCAN then relaxed its atoms once more. Each site is a random Al atom of a cell. The film only relaxes about the defect, and isn't melted or annealed with it, so an impurity that was there during growth may be bonded otherwise. Our plane-wave PAW DFT code relaxed each charge at fixed volume and spin, first in r²SCAN (500 eV) from distorted starts and from the neighbouring charges' structures, and then in HSE06 (450 eV) from the best of those, at the k-point (¼, ¼, ¼), with Γ too for the band edges. Spin–orbit coupling and zero-point motion are left out. Charged cells have Kumagai and Oba's correction, and vertical levels that of Gake et al., both in our own code, with the film's dielectric constants from perturbation theory in r²SCAN, at Γ in one to three of its cells.", "known_error": "In our tests, mostly on vacancies, H and main-group guests in oxides and nitrides, a site's thermodynamic level in HSE06 moved by 0.05 eV in VASP at the same structures (root mean square), by 0.2 in a cell four times as large, and by 0.2 with 60% more starts, which moved a mean of six sites by 0.1. Most hardly moved, and a few by 1 eV or more. Those starts moved HSE06's vertical levels by 0.4 eV, and formation energies in both HSE06 and r²SCAN by 0.2, apart from two sites in Si₃N₄. Where we compared them, HSE06's gaps of such cells lay from about 1.5 eV under measured ones (SiO₂ and AlN) to about 1 over (Nb₂O₅), so whether a level near an edge is in a real film's gap isn't settled.", "check_against_measurements": "In HSE06, eleven vertical levels in amorphous oxides were 0.9 eV from measured absorption, photoemission and detrapping energies (root mean square), which misses our bar of 0.6, though an absorption also has the attraction that these leave out. The error in a change was 1.2 eV, against 2.1 for predicting none. HSE06's thermodynamic levels in two silicate glasses failed against redox potentials in melts: under 80% of pairs were in order, and changes were worse than predicting none. A melt compensates each charge and these cells don't, and the errors follow the defect's charge, by about 1 eV for each unit.", "definitions": "A level is the Fermi level at which two relaxed charges are equal in energy, whatever barrier lies between them. A vertical level keeps the atoms of its first charge, and has no attraction between electron and hole. Each method's edges are its own highest filled and lowest empty levels of the same cell with nothing added. They can be tail states, and they and the film's own traps can lie on the miscoordinated atoms that a fast quench leaves. U is the level at which a charge gains an electron less that at which it loses one. It is given only at sites where every carrier is on or beside the defect, and the spin on the Ti changes in both steps with no bond between anions made or broken, so its mean needn't be the difference of the mean levels. A carrier counts as spread if under about half of it lies in a sphere of 15 atoms' volume. So small a cell can't hold a shallow, hydrogen-like state. A state with no unpaired electron is spin-restricted. Each method has its own state of each charge, which is the lowest that it found, except that one with a spread carrier has to be 0.7 eV lower to count, and one with a carrier trapped elsewhere 0.5 eV. Charges that weren't tried can be lower, as the film itself can trap further carriers. A bond is any contact within 0.45 Å of the covalent radii's sum that no third atom bridges at over 80°. Formation energies have the Fermi level at the method's own valence edge, and exchange atoms with ω-Ti and fcc Al. They leave out what the glass itself gained, where undoing the defect shows a gain. If the Ti held all the change, its formal valence would be the charge plus 3. An atom's spin or share is that in its Voronoi cell.", "charges_tried": ["+1", "0", "−1"], "site": "6 of 6", "place_angstrom": [2.9, 1.43, 7.67], "bonds_of_the_Al_that_was_there_in_r2scan": "O at 1.71, O at 1.74, O at 1.78, O at 1.79 Å", "the_host_cells_atoms_by_number_of_bonds_in_r2scan": {"Al": {"4": 16, "5": 5}, "La": {"6": 9, "7": 7, "8": 5}, "O": {"3": 21, "4": 41, "5": 1}}, "structure_before_relaxing_made_from_the_r2scan_host": {"lattice_angstrom": [[11.279, -0.109, -0.594], [-0.114, 11.239, 0.121], [-0.589, 0.108, 11.997]], "positions_angstrom": {"Al1": [9.94, 8.57, 10.46], "Al2": [1.31, 3.86, 5.98], "Al3": [10.45, 3.43, 3.3], "Al4": [5.85, 9.24, 1.19], "Al5": [0.14, 8.69, 5.21], "Al6": [9.59, 3.07, 6.33], "Al7": [3.1, 6.09, 8.29], "Al8": [7.46, 5.96, 12.18], "Al9": [9.51, 1.26, 1.74], "Al10": [6.97, 2.63, 9.95], "Al11": [7.73, 1.95, 4.01], "Al12": [1.02, 6.56, 10.64], "Al13": [4.09, 8.03, -1.28], "Al14": [3.2, 5.83, 5.51], "Al15": [5.57, 4.39, 4.13], "Al16": [6.9, 6.48, 2.33], "Al17": [8.65, 10.23, 0.07], "Al18": [3.39, 0.26, 1.31], "Al19": [0.38, 6.06, 7.49], "Al20": [5.07, 5.32, 10.15], "La21": [3.29, 6.24, 1.86], "La22": [3.0, 9.24, 7.44], "La23": [2.47, 3.36, 10.62], "La24": [6.49, 8.39, 9.4], "La25": [5.67, 3.47, 7.23], "La26": [9.36, 8.52, 7.25], "La27": [5.06, 0.09, 10.19], "La28": [9.08, 5.77, 5.07], "La29": [-0.38, 6.76, 2.0], "La30": [3.41, 9.26, 3.7], "La31": [6.19, -0.03, 6.46], "La32": [8.96, 0.56, 8.91], "La33": [5.91, 2.95, 1.12], "La34": [8.55, 9.72, 3.63], "La35": [10.47, 3.39, 11.4], "La36": [0.28, 0.66, 5.88], "La37": [0.44, 10.24, 2.09], "La38": [1.14, 11.13, 10.22], "La39": [2.35, 2.95, 2.93], "La40": [5.87, 7.34, 5.69], "La41": [8.49, 5.42, 9.06], "O42": [10.05, 6.24, 7.57], "O43": [7.8, 10.11, 7.71], "O44": [4.28, 4.52, 11.52], "O45": [10.02, 9.05, 0.05], "O46": [1.57, 4.68, 1.62], "O47": [5.45, 8.87, -0.49], "O48": [0.56, 2.77, 4.67], "O49": [4.42, 1.54, 6.82], "O50": [6.34, 4.17, 9.41], "O51": [10.55, 2.68, 1.72], "O52": [10.29, 0.15, 2.89], "O53": [5.69, 7.78, 2.22], "O54": [6.78, 5.72, 3.92], "O55": [6.08, 1.93, 11.24], "O56": [4.24, 6.98, 9.54], "O57": [7.68, 0.33, 4.65], "O58": [6.68, 1.51, 8.58], "O59": [2.32, 4.55, 4.65], "O60": [10.34, 9.75, 5.46], "O61": [2.46, 0.36, 2.83], "O62": [4.8, 9.48, 5.58], "O63": [2.11, 10.65, 0.44], "O64": [2.74, 9.44, 9.84], "O65": [7.03, 6.85, 7.61], "O66": [8.15, 7.94, 5.11], "O67": [3.2, 1.43, 9.42], "O68": [1.76, 11.21, 7.68], "O69": [3.74, 1.91, 0.81], "O70": [6.9, 5.05, 1.28], "O71": [7.93, 1.84, 2.27], "O72": [5.0, 10.03, 8.38], "O73": [-0.17, 7.5, 11.46], "O74": [1.76, 8.05, 2.31], "O75": [3.71, 7.02, 6.89], "O76": [9.73, 0.44, 0.22], "O77": [6.35, 2.88, 4.53], "O78": [10.95, 4.28, 6.1], "O79": [9.6, 5.23, -0.3], "O80": [10.29, 5.15, 3.21], "O81": [9.19, 2.9, 4.52], "O82": [7.48, 9.91, 1.35], "O83": [4.47, 4.18, 2.79], "O84": [6.51, 6.32, 10.75], "O85": [10.36, 9.87, 9.31], "O86": [1.48, 6.78, 8.87], "O87": [7.29, 10.44, 10.52], "O88": [0.49, 1.96, 10.84], "O89": [10.61, 8.47, 3.05], "O90": [1.66, 9.57, 5.23], "O91": [8.7, 2.83, 9.94], "O92": [10.01, 1.5, 6.92], "O93": [2.48, 7.03, 11.57], "O94": [4.65, 10.42, 1.75], "O95": [8.7, 7.77, 9.56], "O96": [3.88, 4.6, 8.82], "O97": [0.07, 7.25, 6.17], "O98": [4.83, 4.97, 5.63], "O99": [0.63, 4.86, 10.64], "O100": [8.22, 4.0, 6.88], "O101": [8.39, 7.03, 1.53], "O102": [3.68, 6.97, 4.21], "O103": [1.99, 5.31, 6.94], "O104": [1.78, 2.51, 6.96], "Ti105": [2.9, 1.43, 7.67]}}, "gap_in_hse06_ev": 5.2, "gap_in_r2scan_ev": 4.15, "levels": [{"charges": "+1/0", "above_valence_edge_in_hse06_ev": 3.9, "below_conduction_edge_in_hse06_ev": 1.3, "above_valence_edge_in_r2scan_ev": 3.25}, {"charges": "0/−1", "above_valence_edge_in_hse06_ev": 4.67, "below_conduction_edge_in_hse06_ev": 0.54, "above_valence_edge_in_r2scan_ev": 3.83}], "vertical_levels": [{"from_charge": "+1", "to_charge": "0", "above_valence_edge_in_hse06_ev": 5.45, "below_conduction_edge_in_hse06_ev": -0.25, "notes_on_hse06": ["Here it lies within the conduction band."]}, {"from_charge": "0", "to_charge": "+1", "above_valence_edge_in_hse06_ev": 2.33, "below_conduction_edge_in_hse06_ev": 2.87}, {"from_charge": "−1", "to_charge": "0", "above_valence_edge_in_hse06_ev": 3.64, "below_conduction_edge_in_hse06_ev": 1.56}], "u_by_charge_in_hse06_ev": {"0": 0.76}, "states_in_hse06": [{"charge": "+1", "unpaired_electrons": 0, "lowest_of_the_charges_tried_at_fermi_levels": "below 3.90 eV", "formation_energy_in_r2scan_ev": -2.45, "correction_included_in_hse06_ev": 0.19, "bonds_of_the_added_Ti": "O at 1.76, O at 1.78, O at 1.81, O at 1.84 Å", "unpaired_electrons_tried_in_either_method": [0], "starts": {"HSE06": 1, "r²SCAN": 7}, "largest_force_ev_per_angstrom": 0.007, "relaxed_positions_of_atoms_that_moved_over_0.15_angstrom": {"La23": [2.45, 3.41, 10.77], "La25": [5.83, 3.53, 7.19], "O46": [1.76, 4.44, 1.48], "O53": [5.65, 7.66, 2.13], "O76": [9.75, 0.34, 0.34]}}, {"charge": "0", "unpaired_electrons": 1, "carriers": "on or beside the defect", "lowest_of_the_charges_tried_at_fermi_levels": "above 3.90 eV and below 4.67 eV", "formation_energy_in_r2scan_ev": 0.81, "bonds_of_the_added_Ti": "O at 1.83, O at 1.85, O at 1.91, O at 1.94 Å", "atoms_with_most_spin": [{"atom": "Ti105", "spin": 0.76}], "unpaired_electrons_tried_in_either_method": [1], "starts": {"HSE06": 1, "r²SCAN": 8}, "largest_force_ev_per_angstrom": 0.033, "relaxed_positions_of_atoms_that_moved_over_0.15_angstrom": {"La25": [5.81, 3.59, 7.2], "O49": [4.6, 1.71, 6.82], "O51": [10.41, 2.71, 1.65], "O67": [3.24, 1.32, 9.53], "O68": [1.55, 11.2, 7.78], "O104": [1.84, 2.42, 6.64]}}, {"charge": "−1", "unpaired_electrons": 0, "carriers": "on or beside the defect", "lowest_of_the_charges_tried_at_fermi_levels": "above 4.67 eV", "formation_energy_in_r2scan_ev": 4.64, "correction_included_in_hse06_ev": 0.03, "bonds_of_the_added_Ti": "O at 1.84, O at 1.85, O at 1.95, O at 2.01 Å", "other_minima": [{"uncorrected_energy_over_this_in_hse06_ev": 0.16, "unpaired_electrons": 2}], "unpaired_electrons_tried_in_either_method": [0, 2], "starts": {"HSE06": 2, "r²SCAN": 11}, "largest_force_ev_per_angstrom": 0.009, "relaxed_positions_of_atoms_that_moved_over_0.15_angstrom": {"La22": [2.94, 9.41, 7.46], "La25": [5.84, 3.7, 7.23], "O48": [0.53, 2.86, 4.52], "O49": [4.68, 1.86, 6.95], "O51": [10.4, 2.7, 1.64], "O59": [2.3, 4.68, 4.56], "O65": [6.94, 6.71, 7.64], "O67": [3.26, 1.23, 9.52], "O68": [1.44, 11.22, 7.85], "O76": [9.76, 0.31, 0.31], "O104": [1.93, 2.38, 6.51], "Ti105": [3.02, 1.36, 7.59]}}]}